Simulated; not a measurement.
{"property": "how strain changes a point defect's energies", "host": "bcc W", "formula": "W", "defect": "Sn on a site of W", "symbol": "Sn_W", "method": "Plane-wave PAW DFT, in a supercell of 128 sites with 6×6×6 k-points, Methfessel–Paxton smearing of 0.2 eV and the defect's own symmetry, at 0 K and without vibrations, dispersion or spin–orbit coupling. It started on that site and was rattled and relaxed, and no other site was searched. PBEsol relaxed the atoms to 0.005 eV/Å without strain, and to 0.01 at each strain of the series. r²SCAN and RPBE each moved the atoms again, without strain. Each method has its own lattice and elastic constants, and its cutoff's middle is 390 eV in PBEsol, 450 eV in r²SCAN and 390 eV in RPBE. Each relaxed cell was searched for lower electronic states of that symmetry. A strained one starts from the unstrained structure and magnetic order, so another form may come lower under strain. Dipoles come from the stress less the perfect supercell's, averaged over the defect's own symmetry.", "known_error": "On about 4×4×4 k-points the main method (PBEsol, or RPBE in Fe, Co and Ni) missed 63 measured volumes of solutes and vacancies in elemental metals by just over 25% of their mean size on average, with every clear sign right, which narrowly fails a mark that was set beforehand. It was worst in iron and for both vacancies that were checked, whose contractions came out about twice the measured ones. No compound was checked. The series' departures from straight lines depend on the k-mesh, and are unsure.", "definitions": "Strain and stress are positive in tension. The conventional cell's a lies along x and its b in the plane of x and y, and tensors are listed as xx, yy, zz, yz, xz and xy. The elastic dipole is minus the formation energy's slope in the strain, with the atoms' chemical potentials fixed. The relaxation volume is that energy's slope in the pressure, where 1 Å³ is 6.24 meV/GPa. It's the crystal's change of volume at a fixed number of sites. An atom's listed neighbours are only its nearest, and may leave out bonds that are over about a tenth longer. Under biaxial strain the crystal is a film on the named plane with a free face, and under uniaxial stress a bar along the named direction with free sides, both by linear elasticity.", "notes": [], "host_crystal": {"space_group": "Im-3m", "a_b_c_Å": {"PBEsol": [3.154, 3.154, 3.154], "r²SCAN": [3.169, 3.169, 3.169], "RPBE": [3.197, 3.197, 3.197]}, "volume_per_atom_Å3": {"PBEsol": 15.69, "r²SCAN": 15.91, "RPBE": 16.34}, "bulk_modulus_GPa": {"PBEsol": 322, "r²SCAN": 319, "RPBE": 293}, "elastic_constants_in_PBEsol_GPa": {"C11": 549, "C12": 209, "C44": 149}}, "structure_in_PBEsol": {"point_group_within_0.04_Å": "m-3m", "in_words": "One Sn has 8 W at 2.79 Å, and lies on a site of W, which in the perfect crystal has 8 neighbours at a mean 2.73 Å.", "nearest_atoms_Å": ["Sn 0.00 0.00 0.00", "W 1.61 1.61 -1.61", "W -1.61 -1.61 1.61", "W -1.61 -1.61 -1.61", "W -1.61 1.61 -1.61", "W 1.61 1.61 1.61", "W 1.61 -1.61 -1.61", "W 1.61 -1.61 1.61", "W -1.61 1.61 1.61"]}, "Bader_charges_and_volumes_in_PBEsol": "Sn +0.02 e and 16.1 Å³", "elastic_dipole_eV": {"PBEsol": [6.9, 6.9, 6.9, 0.0, 0.0, 0.0], "r²SCAN": [7.2, 7.2, 7.2, 0.0, 0.0, 0.0], "RPBE": [7.3, 7.3, 7.3, 0.0, 0.0, 0.0]}, "relaxation_volume_Å3": {"PBEsol": 3.4, "r²SCAN": 3.6, "RPBE": 4.0}, "slopes_of_the_formation_energy": {"meV_per_%_of_biaxial_strain": {"(1 1 0)": {"PBEsol": -81, "r²SCAN": -86, "RPBE": -86}}, "meV_per_%_of_strain_under_uniaxial_stress": {"[1 0 0]": {"PBEsol": -31, "r²SCAN": -34, "RPBE": -33}}}, "agreement_of_the_methods": "Each of the defect's volumes and slopes has 3 methods. Of the 3 that aren't close to zero, they agree on every sign, and their range is a median 8% of the largest size.", "series_in_PBEsol": {"hydrostatic_pressure": {"volume_change_%": [-1.5, 0.0, 1.5], "pressure_GPa": [5.0, 0.0, -4.67], "defect": {"change_in_formation_energy_meV": [103, 0, -105], "mean_distance_from_Sn_to_its_8_nearest_W_Å": [2.78, 2.795, 2.811]}}, "biaxial_strain_on_(1 1 0)": {"strain_%": [-2.0, -1.0, 0.0, 1.0, 2.0], "stress_GPa": [-12.59, -5.97, 0.0, 5.35, 10.14], "volume_change_per_unit_strain": 1.17, "defect": {"change_in_formation_energy_meV": [146, 75, 0, -87, -180], "mean_distance_from_Sn_to_its_8_nearest_W_Å": [2.77, 2.783, 2.795, 2.808, 2.821]}}, "uniaxial_stress_along_[1 0 0]": {"strain_%": [-1.0, 0.0, 1.0], "stress_GPa": [-4.45, 0.0, 4.21], "volume_change_per_unit_strain": 0.45, "defect": {"change_in_formation_energy_meV": [22, 0, -39], "mean_distance_from_Sn_to_its_8_nearest_W_Å": [2.79, 2.795, 2.8]}}}, "run_times": ["PBEsol relaxation, in the DFT code (128 atoms): 105 s on 32 vCPUs (Intel Xeon).", "PBEsol relaxation and search for lower states of the perfect supercell, in the DFT code (128 atoms): 66 s on 32 vCPUs (AMD EPYC).", "PBEsol relaxation and search for lower states, in the DFT code (128 atoms): 294 s on 32 vCPUs (Intel Xeon).", "PBEsol relaxations and searches for lower states under strain of the perfect supercell, in the DFT code, 3 runs (128 atoms): 230 to 774 s each on 32 vCPUs (AMD EPYC).", "PBEsol relaxations and searches for lower states under strain, in the DFT code, 3 runs (128 atoms): 579 to 3,029 s each on 32 vCPUs (AMD EPYC, Intel Xeon).", "r²SCAN relaxation and search for lower states of the perfect supercell, in the DFT code (128 atoms): 96 s on 32 vCPUs (AMD EPYC).", "r²SCAN relaxation and search for lower states, in the DFT code (128 atoms): 883 s on 32 vCPUs (Intel Xeon).", "RPBE relaxation and search for lower states of the perfect supercell, in the DFT code (128 atoms): 68 s on 32 vCPUs (AMD EPYC).", "RPBE relaxation and search for lower states, in the DFT code (128 atoms): 260 s on 32 vCPUs (AMD EPYC)."]}